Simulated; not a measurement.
{"formula": "LiYS2", "space_group": "R-3m", "property": "phonon spectrum", "method": {"name": "harmonic phonons by finite displacements in r²SCAN", "program": "The DFT code for the forces and phonopy 4.13 for the interpolation, with our own scripts for the force constants and sums", "known_error": "In our tests of r²SCAN on insulators without moments, the highest optical frequency at Γ, without any longitudinal shift, was typically 1.3% from the measured one (91 crystals) and the entropy at 298 K 1.2% (62), with nine in ten within about 6 and 4%, but one soft polar mode was 30% too low."}, "notes": ["The force constants are from frozen waves at 8 distinct wavevectors, on a superlattice that is at least 15 Å across.", "The LO–TO splitting is from Born charges and ε∞ found by perturbation theory with r²SCAN.", "The optical frequencies at Γ are without the shift of the longitudinal modes.", "The sums over the modes are given whether or not the crystal survives to each temperature, and leave out anharmonicity and thermal expansion.", "An instability between the calculated wavevectors could be missed, as could a weak one to a uniform strain.", "The Debye temperature is that of a Debye spectrum with the same mean frequency, and can lie far from the usual one, which rests on the sound waves.", "The dispersion's lines are in the reciprocal axes of the conventional cell, and run from Γ up to the wave that doubles the primitive cell. A point with * is interpolated, which is least sure for the lowest branches, and can make a real mode imaginary. At ζ = 0 the longitudinal modes have their shift for that direction.", "Wavevectors q are in the reciprocal axes of the conventional cell.", "The remaining notes are on the crystal's structure and ground state.", "The gap in r²SCAN is typically 20 to 30% too narrow, by our tests."], "values": {"has_imaginary_modes": false, "highest_frequency_cm-1": 361, "optical_frequencies_at_gamma_cm-1": [141, 141, 198, 198, 198, 215, 215, 285, 312], "highest_longitudinal_frequency_at_gamma_cm-1": 361, "frequencies_at_zone_boundary_cm-1": {"q = (0, 0, 3/2)": [46, 46, 92, 134, 134, 202, 202, 215, 215, 247, 331, 359], "q = (0, 1/2, 1)": [80, 112, 148, 155, 192, 203, 210, 212, 218, 256, 290, 310], "q = (1/2, 0, 1/2)": [102, 111, 147, 179, 182, 212, 213, 219, 247, 256, 266, 288]}, "dispersion_cm-1": {"(ζ, 0, 0)": {"ζ = 0": [0, 0, 0, 141, 147, 198, 198, 215, 215, 285, 312, 359], "ζ = 3/8*": [90, 102, 148, 161, 186, 210, 212, 219, 237, 249, 265, 322], "ζ = 3/4": [75, 86, 130, 141, 164, 200, 210, 215, 231, 252, 295, 311], "ζ = 9/8*": [52, 72, 85, 136, 150, 200, 207, 217, 219, 252, 317, 345], "ζ = 3/2": [80, 112, 148, 155, 192, 203, 210, 212, 218, 256, 290, 310]}, "(ζ, ζ, 0)": {"ζ = 0": [0, 0, 0, 141, 147, 198, 198, 215, 215, 285, 312, 359], "ζ = 1/6*": [71, 97, 139, 151, 170, 203, 212, 222, 236, 258, 268, 334], "ζ = 1/4": [92, 131, 155, 164, 192, 198, 212, 235, 239, 252, 261, 302], "ζ = 1/3*": [90, 149, 149, 185, 189, 196, 225, 234, 238, 261, 263, 279], "ζ = 1/2": [80, 112, 148, 155, 192, 203, 210, 212, 218, 256, 290, 310]}, "(0, 0, ζ)": {"ζ = 0": [0, 0, 0, 141, 141, 198, 198, 215, 215, 285, 310, 361], "ζ = 3/8*": [16, 16, 34, 140, 140, 198, 198, 216, 216, 277, 316, 361], "ζ = 3/4*": [31, 31, 64, 138, 138, 199, 199, 216, 216, 263, 325, 360], "ζ = 9/8*": [42, 42, 84, 135, 135, 200, 200, 216, 216, 252, 330, 359], "ζ = 3/2": [46, 46, 92, 134, 134, 202, 202, 215, 215, 247, 331, 359]}}, "density_of_states": {"bin_width_cm-1": 20, "percent_of_modes": [0, 0, 1, 4, 7, 4, 4, 11, 5, 8, 18, 11, 9, 6, 5, 3, 2, 1, 0]}, "mean_frequency_cm-1": 197, "mean_frequency_by_element_cm-1": {"Li": 189, "Y": 151, "S": 225}, "debye_temperature_of_the_mean_frequency_K": 379, "widest_gap_cm-1": 0, "zero_point_energy_meV_per_atom": 36.7, "vibrational_free_energy_meV_per_atom": {"50 K": 36, "100 K": 34, "200 K": 19, "298 K": -7, "600 K": -126, "1000 K": -345}, "vibrational_entropy_J_per_K_mol_atoms": {"50 K": 2.0, "100 K": 8.1, "200 K": 20.3, "298 K": 29.1, "600 K": 45.8, "1000 K": 58.4}, "isochoric_heat_capacity_J_per_K_mol_atoms": {"50 K": 4.7, "100 K": 13.5, "200 K": 20.9, "298 K": 23.0, "600 K": 24.4, "1000 K": 24.8}, "isochoric_specific_heat_at_298_K_J_per_g_K": 0.574, "mean_on_site_force_constant_N_per_m": {"Li": 16, "Y": 150, "S": 102}, "rms_displacement_along_one_axis_at_298_K_Å": {"Li": 0.196, "Y": 0.088, "S": 0.091}, "rms_displacement_along_one_axis_at_0_K_Å": {"Li": 0.118, "Y": 0.04, "S": 0.052}, "rms_displacement_by_axis_at_298_K_Å": {"Li": {"c": 0.17, "perpendicular to c": 0.208}, "Y": {"c": 0.104, "perpendicular to c": 0.079}, "S": {"c": 0.093, "perpendicular to c": 0.09}}}, "structure": {"cell": {"a": 3.909, "c": 18.524}, "sites": [["Li", "3a", 0, 0, 0], ["Y", "3b", 0, 0, 0.5], ["S", "6c", 0, 0, 0.2499]], "relaxed_in": "r²SCAN", "starting_structure": "a calculated one from the Materials Project"}, "ground_state": {"method": "r²SCAN", "program": "dft", "energy_above_hull_meV_per_atom": 0, "magnetic_order": "none"}, "notes_on_the_results": {"notes": ["The zone's boundary is listed only where a wave doubles the cell. The softest mode there has 64% of its kinetic energy on Y and 36% on S, and moves the atoms mostly perpendicular to c. Y moves furthest.", "The spectrum has no gap wider than 6 cm⁻¹."]}, "run_times": {"this_property": ["r²SCAN single point, 19 runs: from 5 s (4 atoms, 256 k-points) to 18 s (8 atoms, 128 k-points) on 4 vCPUs (AMD EPYC), summing to 4.1 min.", "r²SCAN single point, 15 runs (16 atoms, 64 k-points): 9 to 18 s each on 16 vCPUs (AMD EPYC), summing to 2.8 min.", "r²SCAN DFPT permittivity and Born charges with their ground state (4 atoms, 108 k-points, further k-points of its own for the field's response): 14 s on 4 vCPUs (AMD EPYC).", "phonopy, phonon spectrum and thermal properties from given force constants (4 atoms): 2 s on 4 vCPUs (Intel Xeon).", "phonopy, phonon density of states from given force constants (4 atoms): 1 s on 4 vCPUs (Intel Xeon).", "phonopy, phonon dispersion from given force constants (4 atoms): 2 s on 4 vCPUs (Intel Xeon).", "Together these used 62 vCPU-minutes."]}}